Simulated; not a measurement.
{"formula": "Rb2SeI2Cl4", "space_group": "I4/m", "property": "spin–orbit splittings at the band edges", "method": {"name": "r²SCAN with spin–orbit coupling", "program": "dft", "known_error": "In our tests on 11 semiconductors with no atom heavier than tellurium, r²SCAN's split-off energies were typically 5% under the measured ones (in Carrier and Wei, arXiv:cond-mat/0403409), while its gaps are usually too narrow, and its spin splittings have had only one test against measurement (Sakano et al., arXiv:1205.3005)."}, "notes": ["The bands, and so the gap, were made self-consistent with spin–orbit coupling, with no atom moved.", "The crystal has an inversion, which with time reversal keeps every level twofold, so no band's spins are split.", "Coordinates of k are in the reciprocal axes of the conventional cell.", "The remaining notes are on the crystal's structure and ground state.", "The gap of a halide in r²SCAN+rVV10 is typically 25 to 35% too narrow, by our tests.", "With spin–orbit coupling a gap in r²SCAN+rVV10 is usually too narrow, so it needn't be nearer the real one than the gap without."], "values": {"r²SCAN_gap_without_the_coupling_eV": 1.63, "r²SCAN_gap_with_the_coupling_eV": 1.45, "valence_top_at": "Γ", "conduction_bottom_at": "zone-boundary point k = (0.5, 0, 0.5)", "valence_spin_splitting_meV": 0, "valence_spin_splitting_coefficient_α_eV_Å": 0, "conduction_spin_splitting_meV": 0, "conduction_spin_splitting_coefficient_α_eV_Å": 0}, "structure": {"cell": {"a": 7.555, "c": 10.117}, "sites": [["Rb", "4d", 0, 0.5, 0.25], ["Se", "2a", 0, 0, 0], ["I", "4e", 0, 0, 0.2762], ["Cl", "8h", 0.2048, 0.2466, 0]], "relaxed_in": "r²SCAN+rVV10", "starting_structure": "a calculated one, made by putting other elements into a structure from the Materials Project or the Crystallography Open Database and relaxing it with the learned potential PET-OMat"}, "ground_state": {"method": "r²SCAN+rVV10", "program": "dft", "energy_above_hull_meV_per_atom": 37, "magnetic_order": "none"}, "notes_on_the_results": {"notes": ["Without the coupling, neither edge is a threefold level that lies clear of the other bands, so no split-off energy is given."]}, "run_times": {"this_property": ["r²SCAN single point, 2 runs (9 atoms): 6 s (3×3×3 k-mesh) and 9 s (5×5×5 k-mesh) on 4 vCPUs (Intel Xeon).", "r²SCAN single point with band energies, 2 runs (9 atoms, 3×3×3 k-mesh): 11 s (bands at 46 k-points) and 11 s (bands at 39 k-points) on 4 vCPUs (Intel Xeon).", "r²SCAN+SOC single point with band energies (9 atoms, 3×3×3 k-mesh, with a search for the band edges over many further k-points): 11 s on 16 vCPUs (Intel Xeon).", "Together these used 5.4 vCPU-minutes."]}}